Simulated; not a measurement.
{"guest": "H", "face": "NiAl(110)", "about": "H on the face and between the atoms under it. That bears on whether it gathers at the face of a growing film of NiAl, or is buried in it. The face was cut from the crystal with a = 2.88 Å, with Al and Ni outermost.", "coverage": "1 H atom in the cell, or 1.4 on each nm²", "method": "Plane-wave PAW DFT in VASP 6.6.1, with its usual datasets at 450 eV. rev-vdW-DF2 made the structures, from the proposals of the learned potential PET-MAD. RPBE, BEEF-vdW and r²SCAN+rVV10 are single points on those, with all lengths scaled to each one's own lattice. The face is an ideal one, in a small cell with no other defect, and energies are electronic unless they say otherwise. The slab is Al36Ni36, 10.3 Å thick with its lowest 24 atoms held, in a cell of 0.70 nm² by 23.7 Å. Its k-mesh is 3×3 for structures and 4×4 shifted for energies, which are extrapolated from a Gaussian smearing of 0.2 eV, and have a dipole correction. The slab's runs have no spin, and each state was tested for a magnet from one start in rev-vdW-DF2. Against rev-vdW-DF2's, lengths are +1.3% in RPBE, +0.7% in BEEF-vdW, -0.7% in r²SCAN+rVV10. A depth is measured from the surface that a ball of radius 4 Å traces as it rolls over the film's nuclei. An atom is on the face where that is negative, shallow down to 2.15 Å, and deep from there to 4.3 Å.", "search": "PET-MAD relaxed 224 starts of the atom, on the face and under it, and found 7 minima that leave the other atoms on their sites. DFT relaxed the lowest few of each zone, and also started in up to three shallow holes where PET-MAD has no minimum. A zone's state is the lowest that ended there. Any structure in which whole planes of the film had slid was set aside, even if lower, since these values are for the unfaulted film. PET-MAD then tried 6 bands between near minima, and 48 pushes of the atom. A top is the highest saddle that DFT converged on the lowest route that was found between two states, and was followed down on both sides. A route may begin at any site on the face whose depth is less than −0.8 Å, since moves along the face are taken to be easier. A lower state or route may exist, and a hop this near the face needn't have the bulk's barrier.", "known_errors": ["Our check against measurements, mostly quoted ones, had only lone atoms in pure metals, with no halogen and only two on a lattice site. It added the interstitials' zero-point energies. For the deepest H's energy against the enthalpy of solution in the bulk, in 14 cases (H), rev-vdW-DF2 was off by a mean 0.11 eV (24% of their mean size), and by 21% in the changes between them, which met our mark. The first figure is 42% in RPBE, 52% in BEEF-vdW and 23% in r²SCAN+rVV10. For the face's state against the deepest, beside the enthalpy of segregation, in 15 cases (C, S, Si and H), rev-vdW-DF2 was off by a mean 0.29 eV (23% of their mean size), and by 56% in the changes between them, which missed our mark. The first figure is 25% in RPBE, 25% in BEEF-vdW and 30% in r²SCAN+rVV10. Those on a lattice site were off by 0.70 eV (50%) and 0.75 eV (79%), against measurements that we had marked beforehand as weak.", "For the barriers against measured ones, most of which are of diffusion in the bulk and were set beside the inner hop's, in 15 cases (C, H, N and O), rev-vdW-DF2 was off by a mean 0.24 eV (18% of their mean size), and by 34% in the changes between them, which missed our mark. The first figure is 17% in RPBE, 19% in BEEF-vdW and 19% in r²SCAN+rVV10.", "In random samples, the differences between a case's states and tops moved by a mean 0.01 eV (1% of their mean size) and at most 0.10 eV, in 174 cases, with two more k-points each way in rev-vdW-DF2. Lone atoms' formation energies then moved by a mean 0.01 eV (1% of their mean size) and at most 0.14 eV, in 171 cases. The Bader charges' grid wasn't tested.", "Our DFT code, a second code with its own datasets, differed on the energies between states and tops by a mean 0.02 eV (1% of their mean size) and at most 0.14 eV, in 122 cases, and in r²SCAN+rVV10 by a mean 0.02 eV (1% of their mean size) and at most 0.15 eV, in 122 cases. It didn't repeat the formation energies.", "On lattice sites, a larger slab moved those differences in rev-vdW-DF2 by a mean 0.11 eV (13% of their mean size) and at most 0.53 eV, in 18 cases, and the formation energies by a mean 0.09 eV (5% of their mean size) and at most 0.59 eV, in 20 cases.", "Between the atoms, a larger slab moved those differences in rev-vdW-DF2 by a mean 0.08 eV (4% of their mean size) and at most 0.37 eV, in 9 cases, and the formation energies by a mean 0.05 eV (4% of their mean size) and at most 0.20 eV, in 9 cases.", "With three times the starts, on the same potential, 1 of 119 states and 1 of 15 tops were new or over 0.05 eV lower."], "states": {"on the face": {"formation_energy_eV": {"from": "½ H2, in the gas", "rev-vdW-DF2": -0.34, "RPBE": -0.21, "BEEF-vdW": -0.16, "r²SCAN+rVV10": -0.47, "range": "0.31 eV, 105% of their mean size", "signs": "agree"}, "in_rev-vdW-DF2": {"depth_Å": -1.2, "height_over_the_clean_face's_outermost_atoms_Å": 0.8, "nearest_neighbours_Å": {"Ni": [1.69, 1.69], "Al": [2.01]}, "bader_charge_e": -0.4, "largest_move_of_a_film_atom_Å": 0.08, "strain_energy_of_the_film_without_its_guests_on_the_structures_mesh_eV": 0.06, "wavenumbers_cm-1": "430 1018 1078", "it_and_its_neighbours_Å": "H 0.00 0.00 0.80; Ni -0.72 1.19 -0.17; Ni 0.19 -1.38 -0.17; Al 1.72 0.62 -0.03"}}, "shallow": {"formation_energy_eV": {"from": "½ H2, in the gas", "rev-vdW-DF2": 0.57, "RPBE": 0.71, "BEEF-vdW": 0.8, "r²SCAN+rVV10": 0.57, "range": "0.23 eV, 35% of their mean size", "signs": "agree"}, "energy_over_that_on_the_face_eV": {"rev-vdW-DF2": 0.91, "RPBE": 0.92, "BEEF-vdW": 0.96, "r²SCAN+rVV10": 1.04, "range": "0.13 eV, 14% of their mean size", "signs": "agree"}, "in_rev-vdW-DF2": {"depth_Å": 1.92, "height_over_the_clean_face's_outermost_atoms_Å": -1.99, "nearest_neighbours_Å": {"Ni": [1.6, 1.6]}, "bader_charge_e": -0.56, "largest_move_of_a_film_atom_Å": 0.16, "strain_energy_of_the_film_without_its_guests_on_the_structures_mesh_eV": 0.18, "wavenumbers_cm-1": "610 663 1624", "it_and_its_neighbours_Å": "H 0.00 0.00 -1.99; Ni 0.53 -1.50 -2.14; Ni -0.53 1.50 -2.14"}}, "deep": {"formation_energy_eV": {"from": "½ H2, in the gas", "rev-vdW-DF2": 0.77, "RPBE": 0.89, "BEEF-vdW": 0.99, "r²SCAN+rVV10": 0.77, "range": "0.22 eV, 26% of their mean size", "signs": "agree"}, "energy_over_that_on_the_face_eV": {"rev-vdW-DF2": 1.11, "RPBE": 1.1, "BEEF-vdW": 1.16, "r²SCAN+rVV10": 1.24, "range": "0.14 eV, 12% of their mean size", "signs": "agree"}, "in_rev-vdW-DF2": {"depth_Å": 2.82, "height_over_the_clean_face's_outermost_atoms_Å": -3.15, "nearest_neighbours_Å": {"Ni": [1.58, 1.59]}, "bader_charge_e": -0.59, "largest_move_of_a_film_atom_Å": 0.16, "strain_energy_of_the_film_without_its_guests_on_the_structures_mesh_eV": 0.19, "wavenumbers_cm-1": "597 615 1695", "it_and_its_neighbours_Å": "H 0.00 0.00 -3.15; Ni 1.05 0.37 -2.02; Ni -1.07 -0.37 -4.26"}}}, "barriers": {"rates": "By transition-state theory for one atom, at kT/h over the highest in free energy of the top and the two states, with no tunnelling or count of equivalent paths. Only that atom vibrates, harmonically and as in rev-vdW-DF2, with modes under 50 cm⁻¹ raised to that. At a top it has the two modes across its own motion.", "°C": [200, 300, 400], "from the face to the shallow state": {"route": "PET-MAD's route has 2 saddles, of which DFT tried the highest 2. DFT tried the tops of 2 routes.", "inward": {"barrier_eV": {"rev-vdW-DF2": 1.24, "RPBE": 1.25, "BEEF-vdW": 1.27, "r²SCAN+rVV10": 1.4, "range": "0.16 eV, 12% of their mean size"}, "rev-vdW-DF2_zero_point_change_to_the_top_eV": 0.0, "rev-vdW-DF2_prefactor_at_300_°C_per_s": "7.4e+12", "log10_rate_constant_per_s": {"rev-vdW-DF2": [-0.3, 2.0, 3.6], "RPBE": [-0.5, 1.9, 3.5], "BEEF-vdW": [-0.7, 1.7, 3.4], "r²SCAN+rVV10": [-2.1, 0.5, 2.4], "range": [1.8, 1.5, 1.2]}}, "outward": {"barrier_eV": {"rev-vdW-DF2": 0.33, "RPBE": 0.34, "BEEF-vdW": 0.31, "r²SCAN+rVV10": 0.36, "range": "0.05 eV, 15% of their mean size"}, "rev-vdW-DF2_zero_point_change_to_the_top_eV": -0.02, "rev-vdW-DF2_prefactor_at_300_°C_per_s": "8.2e+12", "log10_rate_constant_per_s": {"rev-vdW-DF2": [9.6, 10.2, 10.6], "RPBE": [9.6, 10.2, 10.6], "BEEF-vdW": [9.8, 10.4, 10.8], "r²SCAN+rVV10": [9.3, 9.9, 10.4], "range": [0.5, 0.5, 0.4]}}, "top_in_rev-vdW-DF2": {"depth_Å": 1.14, "height_over_the_clean_face's_outermost_atoms_Å": -1.27, "nearest_neighbours_Å": {"Ni": [1.6, 1.94, 1.98], "Al": [1.82, 1.89]}, "bader_charge_e": -0.53, "largest_move_of_a_film_atom_Å": 0.44, "strain_energy_of_the_film_without_its_guests_on_the_structures_mesh_eV": 0.37, "wavenumbers_cm-1": "1174 1340", "it_and_its_neighbours_Å": "H 0.00 0.00 -1.27; Ni 1.02 -0.85 -2.17; Al -1.54 -0.18 -2.22; Al 0.63 0.60 0.41; Ni -0.85 -1.40 -0.23; Ni 0.04 1.80 -2.10"}, "minima_on_its_two_sides_in_rev-vdW-DF2": {"outer": {"is": "shallow", "depth_Å": 0.7, "eV_against_the_top_on_the_structures_mesh": -0.24}, "inner": {"is": "shallow", "depth_Å": 1.91, "eV_against_the_top_on_the_structures_mesh": -0.32}}}, "from the shallow state to the deep state": {"route": "PET-MAD's route has 2 saddles, of which DFT tried the highest 2. DFT tried the tops of 2 routes.", "inward": {"barrier_eV": {"rev-vdW-DF2": 0.61, "RPBE": 0.58, "BEEF-vdW": 0.56, "r²SCAN+rVV10": 0.64, "range": "0.08 eV, 13% of their mean size"}, "rev-vdW-DF2_zero_point_change_to_the_top_eV": 0.01, "rev-vdW-DF2_prefactor_at_300_°C_per_s": "7.8e+12", "log10_rate_constant_per_s": {"rev-vdW-DF2": [6.3, 7.4, 8.3], "RPBE": [6.7, 7.8, 8.6], "BEEF-vdW": [6.8, 7.9, 8.7], "r²SCAN+rVV10": [6.0, 7.2, 8.1], "range": [0.8, 0.7, 0.6]}}, "outward": {"barrier_eV": {"rev-vdW-DF2": 0.41, "RPBE": 0.39, "BEEF-vdW": 0.37, "r²SCAN+rVV10": 0.44, "range": "0.07 eV, 17% of their mean size"}, "rev-vdW-DF2_zero_point_change_to_the_top_eV": 0.01, "rev-vdW-DF2_prefactor_at_300_°C_per_s": "7.5e+12", "log10_rate_constant_per_s": {"rev-vdW-DF2": [8.4, 9.2, 9.8], "RPBE": [8.6, 9.4, 9.9], "BEEF-vdW": [8.9, 9.6, 10.1], "r²SCAN+rVV10": [8.1, 9.0, 9.6], "range": [0.8, 0.6, 0.5]}}, "top_in_rev-vdW-DF2": {"depth_Å": 1.8, "height_over_the_clean_face's_outermost_atoms_Å": -2.2, "nearest_neighbours_Å": {"Ni": [1.55, 1.96, 1.97], "Al": [1.75, 1.75]}, "bader_charge_e": -0.62, "largest_move_of_a_film_atom_Å": 0.21, "strain_energy_of_the_film_without_its_guests_on_the_structures_mesh_eV": 0.35, "wavenumbers_cm-1": "1460 1529", "it_and_its_neighbours_Å": "H 0.00 0.00 -2.20; Ni 1.47 0.50 -2.15; Al -1.13 1.33 -2.11; Al -0.04 -1.75 -2.11; Ni -0.50 -0.18 -4.08; Ni -0.51 -0.18 -0.31"}, "minima_on_its_two_sides_in_rev-vdW-DF2": {"outer": {"is": "shallow", "depth_Å": 0.71, "eV_against_the_top_on_the_structures_mesh": -0.53}, "inner": {"is": "deep", "depth_Å": 2.82, "eV_against_the_top_on_the_structures_mesh": -0.42}}}}, "run_times": ["a search with the learned potential PET-MAD, 6 runs (72 to 73 atoms): 17 to 1,078 s each on 16 vCPUs (AMD EPYC).", "rev-vdW-DF2 single point on a slab in our DFT code, 6 runs (72 to 73 atoms): 43 to 145 s each on 16 vCPUs (AMD EPYC, Intel Xeon).", "r²SCAN+rVV10 single point on a slab in our DFT code, 6 runs (72 to 73 atoms): 124 to 445 s each on 16 vCPUs (AMD EPYC, Intel Xeon)."]}